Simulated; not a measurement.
{"formula": "C18H21O6P", "space_group": "P1", "property": "spin–orbit splittings at the band edges", "method": {"name": "r²SCAN with spin–orbit coupling", "program": "dft", "known_error": "In our tests on 11 semiconductors with no atom heavier than tellurium, r²SCAN's split-off energies were typically 5% under the measured ones (in Carrier and Wei, arXiv:cond-mat/0403409), while its gaps are usually too narrow, and its spin splittings have had only one test against measurement (Sakano et al., arXiv:1205.3005)."}, "notes": ["The bands, and so the gap, were made self-consistent with spin–orbit coupling, with no atom moved.", "Coordinates of k are in the reciprocal axes of the conventional cell.", "The remaining notes are on the crystal's structure and ground state.", "In a crystal of molecules, the gap in r²SCAN+rVV10 was typically 35 to 45% narrower than by G₀W₀ in our tests."], "caution": "The crystal's structure or ground state is in some doubt; see the notes after the results.", "values": {"r²SCAN_gap_without_the_coupling_eV": 4.13, "r²SCAN_gap_with_the_coupling_eV": 4.13, "valence_top_at": "near k = (0, 0.06, −0.44)", "conduction_bottom_at": "zone-boundary point k = (0.5, 0.5, 0)", "valence_spin_splitting_meV": 0, "valence_spin_splitting_coefficient_α_eV_Å": "under 0.05", "conduction_spin_splitting_meV": 0, "conduction_spin_splitting_coefficient_α_eV_Å": "under 0.05"}, "structure": {"cell": {"a": 7.116, "b": 7.706, "c": 8.388, "alpha": 70.85, "beta": 87.49, "gamma": 77.8}, "sites": [["C", "1a", 0, 0, 0], ["C", "1a", -0.068, 0.9475, 0.1784], ["C", "1a", 0.0163, 0.3063, 0.3745], ["C", "1a", 0.0665, 0.5332, 0.7162], ["C", "1a", 0.0831, 0.3561, 0.2097], ["C", "1a", 0.1628, 0.6588, 0.7741], ["C", "1a", 0.1232, 0.1528, 0.4991], ["C", "1a", 0.2525, 0.2526, 0.17], ["C", "1a", 0.2921, 0.0493, 0.4584], ["C", "1a", 0.3569, 0.098, 0.2941], ["C", "1a", 0.492, 0.4547, 0.4427], ["C", "1a", 0.5511, 0.8584, 0.9646], ["C", "1a", 0.6039, 0.7425, 0.8713], ["C", "1a", 0.5939, 0.359, 0.6113], ["C", "1a", 0.6165, 0.572, 0.1454], ["C", "1a", 0.644, 0.5561, 0.9889], ["C", "1a", 0.6492, 0.4327, 0.3167], ["C", "1a", 0.8349, 0.4219, 0.4169], ["H", "1a", -0.0118, 0.1518, 0.95], ["H", "1a", 0.0027, 0.4771, 0.1135], ["H", "1a", 0.0819, 0.8032, 0.7269], ["H", "1a", 0.1499, 0.9314, 0.9949], ["H", "1a", 0.0746, 0.1152, 0.6276], ["H", "1a", 0.0212, 0.9815, 0.2619], ["H", "1a", 0.1711, 0.6153, 0.9116], ["H", "1a", 0.1467, 0.388, 0.758], ["H", "1a", 0.309, 0.6523, 0.7288], ["H", "1a", 0.3036, 0.2931, 0.0418], ["H", "1a", 0.3747, 0.93, 0.5547], ["H", "1a", 0.3705, 0.393, 0.4333], ["H", "1a", 0.437, 0.6022, 0.4305], ["H", "1a", 0.509, 1.0089, 0.933], ["H", "1a", 0.4874, 0.0133, 0.2659], ["H", "1a", 0.6165, 0.7826, 0.7359], ["H", "1a", 0.6654, 0.2939, 0.3028], ["H", "1a", 0.6859, 0.4265, 0.9605], ["H", "1a", 0.9109, -0.0392, 0.9203], ["H", "1a", 0.7822, 1.0161, 0.1852], ["H", "1a", 0.9189, 0.5387, 0.7581], ["P", "1a", 0.8752, 0.6499, 0.4224], ["O", "1a", 0.0662, 0.5952, 0.5324], ["O", "1a", 0.529, 0.3067, 0.7496], ["O", "1a", 0.5567, 0.7567, 0.1322], ["O", "1a", 0.7079, 0.7559, 0.4846], ["O", "1a", 0.7883, 0.333, 0.5918], ["O", "1a", 0.9435, 0.7449, 0.2397]], "relaxed_in": "r²SCAN+rVV10", "starting_structure": "a measured one from the Crystallography Open Database"}, "ground_state": {"method": "r²SCAN+rVV10", "program": "dft", "energy_above_hull_meV_per_atom": 200, "magnetic_order": "none"}, "notes_on_the_results": {"notes": ["Without the coupling, neither edge is a threefold level that lies clear of the other bands, so no split-off energy is given.", "Spins at the valence edge: the band's two branches lie within 1 meV of each other. Near the zone-boundary point k = (0, 0, 0.5) they have no splitting that is linear in k, or one with a coefficient under 0.05 eV Å.", "Spins at the conduction edge: the band's two branches lie within 1 meV of each other. Near the zone-boundary point k = (0.5, 0.5, 0) they have no splitting that is linear in k, or one with a coefficient under 0.05 eV Å.", "The remaining notes are on the crystal's structure and ground state.", "The crystal's relaxation moved far from the starting structure."]}, "run_times": {"this_property": ["r²SCAN single point, 2 runs (46 atoms): 8 s (24 k-points) and 24 s (96 k-points) on 16 vCPUs (AMD EPYC).", "r²SCAN single point with band energies, 2 runs (46 atoms, 24 k-points): 24 s (bands at 53 k-points) and 34 s (bands at 114 k-points) on 16 vCPUs (AMD EPYC).", "r²SCAN+SOC single point with band energies (46 atoms, 24 k-points, with a search for the band edges over many further k-points): 2.5 min on 16 vCPUs (AMD EPYC).", "Together these used 63 vCPU-minutes."]}}